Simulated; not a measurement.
{"material": "amorphous Ge₁₉Si₈Te₆₆Se₇", "family": "selector and phase-change alloys", "design": {"base": "Te", "second": "Ge", "second_percent": 19, "third": "Se", "third_percent": 7, "fourth": "Si", "fourth_percent": 8}, "nominal_atomic_percent": {"Ge": 19.0, "Se": 7.0, "Si": 8.0, "Te": 66.0}, "method": "A learned potential (a NEP) cooled 6 melts of about 100 atoms (starting temperature 1200 K) at 0.7 K/ps, under 0.3 GPa, and another, PET-MAD, annealed them. r²SCAN+rVV10 then relaxed each glass's atoms and volume at 0 K. The melts were cooled under a load, which was chosen to bring six trial glasses near their measured densities. So fast a quench leaves more disorder than a real glass has, and the composition may really crystallise or unmix. The cells were relaxed in r²SCAN+rVV10 at one k-point, without spin, first by VASP and then more tightly by our DFT code, which moved a cell's atoms by up to 2.20 Å. The density, the neighbours, the spectrum and HSE06's levels are our DFT code's, of the cells as it left them. The moduli, the formation energy and any dielectric constant are VASP's, of the cells as VASP had left them. A cell counts as relaxed if no force is over 0.15 eV/Å. A learned potential proposes how the ions follow a strain or a field, and directions in which it slides are pinned. That can leave one cell's modulus a fifth too high. The moduli are Voigt's averages, an upper bound. Neighbours are counted within 0.4 Å of the sum of their covalent radii but not across four-membered rings, and their means are over the atoms. The mean bond length averages each kind of bond's median. The formation energy is from the elements' crystals and molecules, whose runs had their own cutoff and k-meshes, with no correction. The electrons' responses are plain r²SCAN's. The spectrum is our DFT code's, of independent electrons on a 2×2×2 mesh, with the empty bands raised by HSE06's shift. Tauc's line is fitted where α is 100,000 to 400,000 per cm. The index is at 1550 nm, from that spectrum alone. The index leaves out the defects' absorption, below the Tauc gap or under 0.25 eV in r²SCAN. From that cut up to the foot of the range of Tauc's fit, or to 0.2 eV above the cut if that is higher, ε₂ is capped by a curve of Tauc's form, (1 − cut/E)², which is scaled to meet the spectrum there, so that ε₂ falls to zero with no step. That shape is a choice. The index's standard error holds the cut and the cap still. A nearly gapless cell's index can be a fifth from the others'. In plain r²SCAN the mean gap of the cells is 0.46 eV at Γ, but 0.33 eV on the spectrum's mesh, so a gap at Γ can overstate a cell's band gap.", "check_against_measurements": {"summary": "Against measurements on chalcogenide films and glasses, this method's mean error, and its root-mean-square error in a change, were: density 3% low and 4% (32 cases, and 1 with no value); Young's modulus 14% low and 20% (32 cases); index 7% high and 11% (18 cases); dielectric constant κ 4% high and 24% (8 cases, and 2 with no value); Tauc gap 22% low and 29% (27 cases). Over amorphous materials of all sorts, they were 1% high and 2% for 50 bond lengths, and 1% high and 13% for 53 coordination numbers. Between like materials the Tauc gap did no better than predicting no change. There were too few cases to judge dielectric constant κ. No formation energy or thermal conductivity was compared. The check didn't have the cap on the spectrum, or our DFT code's relaxation, spectra and levels, so the errors with those are untested.", "properties": {"density": {"bar": "met", "least_change_taken_as_resolved": "10%"}, "Young's modulus": {"bar": "missed, with an error in a change of 20%, against a bar of 13% and 44% for predicting no change", "least_change_taken_as_resolved": "22%"}, "refractive index": {"bar": "missed, with an error in a change of 11%, against a bar of 3.5% and 22% for predicting no change", "least_change_taken_as_resolved": "13%"}, "mean bond length": {"bar": "missed, with an error in a change of 2.7% among films, against a bar of 2% and 22% for predicting no change", "least_change_taken_as_resolved": "4%"}, "mean coordination number": {"bar": "missed, with an error in a change of 13% (15% among films), against a bar of 10% and 69% for predicting no change", "least_change_taken_as_resolved": "17%"}}, "failed": {"Tauc gap, between like materials": "an error in a change of 29%, against a bar of 9% and 24% for predicting no change"}}, "density_g_per_cm3": {"mean": 5.112, "standard_error": 0.013, "cells": 6}, "youngs_modulus_gpa": null, "refractive_index": {"mean": 3.865, "standard_error": 0.07, "cells": 6}, "static_dielectric_constant": {"mean": 20.918, "standard_error": 0.501, "cells": 2}, "tauc_gap_ev": {"mean": 0.708, "standard_error": 0.041, "cells": 6}, "mean_coordination": {"mean": 2.597, "standard_error": 0.014, "cells": 6}, "mean_bond_length_angstrom": {"mean": 2.623, "standard_error": 0.002, "cells": 6}, "formation_energy_ev_per_atom": {"mean": 0.022, "standard_error": 0.003, "cells": 6}, "reuss_lower_bound_on_youngs_modulus_gpa": null, "neighbours": {"Ge": {"Ge": {"number": 0.14, "median_distance_angstrom": 2.512}, "Se": {"number": 0.368, "median_distance_angstrom": 2.41}, "Si": {"number": 0.035, "median_distance_angstrom": 2.421}, "Te": {"number": 3.193, "median_distance_angstrom": 2.633}}, "Se": {"Ge": {"number": 1.0, "median_distance_angstrom": 2.41}, "Si": {"number": 1.024, "median_distance_angstrom": 2.299}, "Te": {"number": 0.048, "median_distance_angstrom": 2.799}}, "Si": {"Ge": {"number": 0.083, "median_distance_angstrom": 2.421}, "Se": {"number": 0.896, "median_distance_angstrom": 2.299}, "Si": {"number": 0.083, "median_distance_angstrom": 2.352}, "Te": {"number": 2.938, "median_distance_angstrom": 2.532}}, "Te": {"Ge": {"number": 0.919, "median_distance_angstrom": 2.633}, "Si": {"number": 0.356, "median_distance_angstrom": 2.532}, "Te": {"number": 0.874, "median_distance_angstrom": 2.821}}}, "spectrum": {"note": "Near and below the gap it includes the defect states that so fast a quench leaves. There one cell's transition can dominate, and so coarse a mesh can exaggerate it.", "photon_energy_ev": [0.2, 0.7, 1.2, 1.7, 2.2, 2.7, 3.2, 3.7], "epsilon_2": [0.0, 1.682, 5.024, 9.4, 11.681, 12.125, 11.324, 10.471]}, "each_cells_hse06_gap_between_levels_at_gamma_ev": [0.406, 0.623, 0.784, 0.808, 1.07, 0.632], "hse06_shift_of_the_spectrum_ev": 0.339, "each_cells_refractive_index": [3.841, 3.801, 3.788, 3.833, 3.723, 4.192], "notes_on_the_results": {"why_null": "Values of youngs_modulus_gpa and reuss_lower_bound_on_youngs_modulus_gpa that aren't known to be sound are left out.", "remarks": ["Cell 1 gave no response to a field. As VASP had left it, its gap in r²SCAN is under 0.25 eV, which is too narrow for a finite field.", "Cell 4 gave no response to a field. As VASP had left it, its gap in r²SCAN is under 0.25 eV, which is too narrow for a finite field.", "HSE06's highest filled and lowest empty levels at Γ may be a defect's.", "HSE06's shift is how much further apart it puts the six levels on each side of the gap, on average, than r²SCAN does.", "Tauc's line is fitted to the cells' mean r²SCAN spectrum of independent electrons, raised by HSE06's shift, where α is 100,000 to 400,000 cm⁻¹.", "The cells that have a spectrum have a mean density of 5.112 g/cm³.", "These cells' mean spectrum absorbs at the index's wavelength (α is about 20,000 cm⁻¹, before any cap), so that figure is the real part.", "The index depends on the place and the shape of its cut. With a linear ramp from 0.2 eV below the cut to 0.2 eV above it, in place of the cap, it would be 3.917."]}, "run_times": ["melt and quench on a learned NEP in LAMMPS, and an anneal on PET-MAD-S 1.6, 6 runs (100 atoms): 650 to 1,450 s each on 4 vCPUs (AMD EPYC, Intel Xeon).", "r²SCAN+rVV10 relaxation in our DFT code, 6 runs (100 atoms): 89 to 646 s each on 8 vCPUs (AMD EPYC, Intel Xeon).", "r²SCAN optical spectrum and HSE06 levels in our DFT code, 6 runs (100 atoms): 129 to 336 s each on 16 vCPUs (AMD EPYC, Intel Xeon)."]}